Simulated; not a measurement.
{"material": "A free film of cubic (Fm-3m) ZrO2 with (100) faces, 6 layers of cations thick, at its crystal's own lattice, bare", "series": ["A free film of ZrO2, about 1.5 nm thick, at its crystal's own lattice, bare. What changes is the phase and its face.", "A free film of ZrO2 with faces that come from the fluorite cube's {100}, 6 layers of cations thick, at its crystal's own lattice, bare. What changes is the phase and its face.", "A free film of a compound in the phase cubic (Fm-3m) with (100) faces, 6 layers of cations thick, at its crystal's own lattice, bare. What changes is the compound.", "A free film of cubic (Fm-3m) ZrO2 with (100) faces, at its crystal's own lattice, bare. What changes is the thickness.", "A free film of cubic (Fm-3m) ZrO2 with (100) faces, 6 layers of cations thick, at its crystal's own lattice, with both faces ended alike. What changes is the ending."], "method": "Plane-wave PAW DFT in VASP 6.6.1, with static nuclei and a 600 eV cutoff, on a neutral periodic film of Zr12O24 with 14 Å of vacuum and a dipole correction. It was cut from the crystal's r²SCAN+rVV10 structure (indexed on a cell of 5.080, 5.080 and 5.080 Å at 90.0°, 90.0° and 90.0°), with a face of 5.080 × 5.080 Å at 90.0°. Energies are on a 2×2 k-mesh that is shifted off Γ. Levels are on a 2×2 one with Γ, which can miss a band's edge, and so are HSE06's energies, as differences from r²SCAN+rVV10's. One-shot HSE06 is HSE06's energy and levels on r²SCAN+rVV10's orbitals, without self-consistency. There is no vibrational energy, substrate or electrode. The learned potential PET-MAD, with an electrostatic term of ours, relaxed 149 arrangements of a face on 1 cut between the layers of cations, with the inside held, and then 35 whole films. It also relaxed 4 starts made from the forms that like films take at another thickness or strain, in a smaller cell or in a like compound. With steps from PET-MAD, r²SCAN+rVV10 relaxed 6 structures, and this is the lowest that keeps the phase. The others ended -2.44, -2.77, -2.77, -4.25 and -4.25 eV from it. One that only DFT keeps may have little or no barrier against leaving its phase. No larger cell was searched, and no other phase unless this film or a like one fell into it. It was held to the symmetry that it was cut with. The other functionals' values are single points on that structure and on its crystal's. By our own marks, a film keeps its phase if at most a twentieth of its middle layers' bonds break, as few are new, and as vectors they lie within 0.11 Å of the crystal's on average. A bond that moves by over 1.2 Å counts as broken.", "known_errors": ["r²SCAN+rVV10's bare surface energies, as means over Wulff shapes, against 17 measured on oxides, nearly all by calorimetry on powders: 28% off on average (our mark is 25%), and 7 are too large in size; the changes between them are 79% off (mark 50%), and 37 of 49 go the right way. This missed our marks. The measurements disagree too: monoclinic ZrO2 has 3.45 J/m² by its heat of solution (Radha et al., 2009), and 1.93 by that of adsorbing water (Drazin and Castro, 2015).", "r²SCAN+rVV10's shifts of the outer atoms, against 18 from diffraction on TiO2, Al2O3, MgO and ZnO: 64% off on average (our mark is 40%), and 12 are too large in size; 16 of 18 have the right sign. This missed our marks.", "The crystals' ionisation energies in HSE06, one-shot or self-consistent, against 9 from photoemission on oxides and GaN: 7% off on average (our mark is 10%), and 3 are too large in size; the changes between them are 71% off (mark 50%), and 24 of 27 go the right way. This missed our marks.", "A search with twice the effort, from another seed, found a lower form, by over 0.02 J/m², in 0 of 40 bare films that keep their phase. The largest gain was 0.00 J/m², or 0% of their mean surface energy.", "The records give the forms so found, but a film with no such start may have missed as much.", "In PBEsol, Quantum ESPRESSO's energies for each area differ from VASP's by 1.1% on average, in 82 of our bare films.", "On average over the 319 of our bare ZrO2 films that had both, one-shot HSE06 differs from self-consistent HSE06 by 0.2% in the energy for each area, +0.05 eV (+0.6%) in the ionisation energy and +0.12 eV (+2.4%) in the gap."], "thickness_at_the_crystal's_density_nm": 1.52, "r²SCAN+rVV10_phase": "Of the 48 bonds that its middle has as cut, it has broken 0, and it has made 0 new. As vectors they lie 0.09 Å from the crystal's. The coordination there is 7.9. So it keeps its phase, but only while its symmetry is held. Without its symmetry, the lowest film that was found lies 4.25 eV a cell (354 meV per cation) lower in r²SCAN+rVV10, at the same lattice. Of the 48 bonds that that one's middle has as cut, it has broken 0, and it has made 0 new. As vectors they lie 0.31 Å from the crystal's. The coordination there is 6.2. So it has left its phase, as it was cut. Of the compound's crystals that we calculated, each turned and strained to fit, the nearest to its middle is tetragonal (P4₂/nmc), with the atoms a root-mean-square 0.03 Å off, and the next is cubic P-43m (the rhombohedral R3m phase before any strain), at 0.19 Å.", "energies": {"about": "The film's energy over that of its crystal, for the area of its two faces, so it's their mean.", "surface_energy_J_per_m2": {"r²SCAN+rVV10": 2.677, "r²SCAN": 2.409, "PBEsol": 2.242, "LDA": 2.502, "one-shot HSE06": 2.276, "HSE06": 2.275, "spread_as_percent_of_the_main_value": 16}, "the_compound's_usual_phase": "monoclinic (P2₁/c)", "the_film's_energy_over_that_phase's_crystal_meV_per_cation": {"r²SCAN+rVV10": 856.8, "r²SCAN": 814.3, "PBEsol": 745.1, "LDA": 766.4, "one-shot HSE06": 785.3, "HSE06": 780.6}, "its_own_crystal's_part_of_that_meV_per_cation": {"r²SCAN+rVV10": 138.1, "r²SCAN": 167.6, "PBEsol": 143.3, "LDA": 94.9, "one-shot HSE06": 174.4, "HSE06": 169.9}}, "r²SCAN+rVV10_stress": {"about": "The film's stress beyond its crystal's, as the mean of its two faces. It's positive where a face would shrink, and x is along the cell's first axis.", "surface_stress_N_per_m": {"xx": -6.76, "yy": -1.17, "xy": 0.0}}, "levels_eV": {"the_top's_vacuum_over_the_bottom's": {"r²SCAN+rVV10": 0.0, "r²SCAN": 0.0, "PBEsol": 0.0, "LDA": 0.0, "HSE06": 0.0}, "about_the_edges": "Against the vacuum beside each face. The film's own edges are its last filled and first empty levels, wherever in the film they lie. The crystal's edges are those of the bulk, placed by the mean potential at the middle layers' cations, so they leave out surface states and confinement.", "the_film's_own_edges": {"r²SCAN+rVV10": {"top": {"ionisation_energy": 6.97, "electron_affinity": 4.25}, "bottom": {"ionisation_energy": 6.97, "electron_affinity": 4.25}, "gap": 2.72}, "one-shot HSE06": {"top": {"ionisation_energy": 7.71, "electron_affinity": 3.82}, "bottom": {"ionisation_energy": 7.71, "electron_affinity": 3.82}, "gap": 3.89}, "HSE06": {"top": {"ionisation_energy": 7.69, "electron_affinity": 3.93}, "bottom": {"ionisation_energy": 7.69, "electron_affinity": 3.93}, "gap": 3.76}}, "the_crystal's_edges": {"r²SCAN+rVV10": {"top": {"ionisation_energy": 7.89, "electron_affinity": 4.04}, "bottom": {"ionisation_energy": 7.89, "electron_affinity": 4.04}, "gap": 3.85}, "one-shot HSE06": {"top": {"ionisation_energy": 8.58, "electron_affinity": 3.53}, "bottom": {"ionisation_energy": 8.58, "electron_affinity": 3.53}, "gap": 5.05}, "HSE06": {"top": {"ionisation_energy": 8.64, "electron_affinity": 3.67}, "bottom": {"ionisation_energy": 8.64, "electron_affinity": 3.67}, "gap": 4.97}}}, "r²SCAN+rVV10_structure": {"about": "Coordinations are Hoppe's effective ones, with their weighted bond lengths. An anion's charge is Bader's, with its hydrogens'. A face's anions are those down to 1.2 Å under its outer layer of cations.", "space_group_within_0.05_A": "Pbcm", "its_cut_leaves_two_like_faces": true, "the_crystal": {"coordination": 8.0, "bond_A": 2.2, "bader_charge_e": 2.71, "anions": ["8 O on 4 cations at 2.20 Å, -1.36 e"]}, "layers_of_cations_from_the_top": {"coordination": [5.3, 7.7, 7.9, 7.9, 7.7, 5.3], "bond_A": [2.062, 2.193, 2.195, 2.195, 2.193, 2.062], "bader_charge_e": [2.57, 2.7, 2.71, 2.71, 2.7, 2.57]}, "spacings_between_them_A": [2.468, 2.566, 2.533, 2.566, 2.468], "their_changes_from_the_crystal's_percent": [-2.8, 1.0, -0.3, 1.0, -2.8], "each_face's_anions_and_any_foreign_ones_inside": {"top": ["2 O on 2 cations at 1.96 Å, -1.20 e", "2 O on 4 cations at 2.26 Å, -1.39 e"], "bottom": ["2 O on 2 cations at 1.96 Å, -1.20 e", "2 O on 4 cations at 2.26 Å, -1.39 e"]}, "cell_A": [[5.08, 0.0, 0.0], [0.0, 5.08, 0.0], [0.0, 0.0, 28.9]], "fractional_positions": {"O": "0.7500 0.2500 0.7571; 0.2500 0.2500 0.7571; 0.7500 0.7500 0.6820; 0.2500 0.7500 0.6820; 0.2500 0.2500 0.6704; 0.7500 0.2500 0.6704; 0.2500 0.7500 0.5900; 0.7500 0.7500 0.5900; 0.7500 0.2500 0.5861; 0.2500 0.2500 0.5861; 0.7500 0.7500 0.5014; 0.2500 0.7500 0.5014; 0.2500 0.2500 0.4986; 0.7500 0.2500 0.4986; 0.2500 0.7500 0.4139; 0.7500 0.7500 0.4139; 0.7500 0.2500 0.4100; 0.2500 0.2500 0.4100; 0.7500 0.7500 0.3296; 0.2500 0.7500 0.3296; 0.2500 0.2500 0.3180; 0.7500 0.2500 0.3180; 0.2500 0.7500 0.2429; 0.7500 0.7500 0.2429", "Zr": "0.0000 0.4413 0.7180; 0.5000 0.0587 0.7180; 0.0000 0.9807 0.6326; 0.5000 0.5193 0.6326; 0.0000 0.4873 0.5438; 0.5000 0.0127 0.5438; 0.0000 0.9873 0.4562; 0.5000 0.5127 0.4562; 0.0000 0.4807 0.3674; 0.5000 0.0193 0.3674; 0.0000 0.9413 0.2820; 0.5000 0.5587 0.2820"}}, "run_times": ["a crystal's r²SCAN+rVV10 relaxation in VASP, with steps from PET-MAD, 2 runs (12 atoms): 330 to 446 s each on 8 vCPUs (Intel Xeon).", "a search of the faces with the learned potential PET-MAD, 2 runs (36 atoms): 231 to 397 s each on 16 vCPUs (AMD EPYC, Intel Xeon).", "a film's r²SCAN+rVV10 relaxation in VASP, with steps from PET-MAD, 7 runs (36 atoms): 522 to 2,292 s each on 16 vCPUs (AMD EPYC, Intel Xeon).", "relaxations with the learned potential PET-MAD (36 atoms): 80 s on 8 vCPUs (AMD EPYC).", "a film's single points in VASP, in r²SCAN+rVV10, r²SCAN, PBEsol and the LDA, with Bader's charges by critic2 (36 atoms): 496 s on 16 vCPUs (AMD EPYC).", "a film's one-shot HSE06 single point in VASP, after one in r²SCAN+rVV10 (36 atoms): 311 s on 16 vCPUs (AMD EPYC).", "a film's HSE06 single point in VASP, after one in r²SCAN+rVV10 (36 atoms): 1,996 s on 32 vCPUs (AMD EPYC).", "a crystal's single points in VASP, in r²SCAN+rVV10, r²SCAN, PBEsol and the LDA, with Bader's charges by critic2, 2 runs (12 atoms): 178 to 314 s each on 8 vCPUs (AMD EPYC).", "a crystal's one-shot HSE06 single point in VASP, after one in r²SCAN+rVV10, 3 runs (12 atoms): 119 to 197 s each on 8 vCPUs (AMD EPYC).", "a crystal's HSE06 single point in VASP, after one in r²SCAN+rVV10 (12 atoms): 698 s on 16 vCPUs (AMD EPYC).", "a crystal's HSE06 single point in VASP, after one in r²SCAN+rVV10, 2 runs (12 atoms): 572 to 1,148 s each on 32 vCPUs (AMD EPYC, Intel Xeon).", "a crystal's r²SCAN+rVV10 relaxation in VASP, with steps from PET-MAD, 10 runs (12 to 24 atoms): 274 to 1,537 s each on 16 vCPUs (AMD EPYC, Intel Xeon).", "a crystal's single points in VASP, in r²SCAN+rVV10, r²SCAN, PBEsol and the LDA, with Bader's charges by critic2 (12 atoms): 179 s on 16 vCPUs (AMD EPYC)."]}